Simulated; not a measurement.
{"formula": "RbYO2", "space_group": "R-3m", "property": "point defect", "of": {"defect": "O vacancy"}, "method": {"name": "DD-RSH-CAM supercell at one k-point, with the atoms held where r²SCAN left them after a search in PBEsol, and corrected for its size", "program": "VASP 6.6.1, with our DFT code for the band gap and the permittivities, and pydefect 0.10.1 for the correction", "known_error": "Seven anion vacancies' levels were 0.2 eV from measured ones on average."}, "notes": ["Charges from +2 to 0 were calculated, in a supercell of 48 atoms whose images lie 9.7 Å apart. There, at one mean-value k-point, away from Γ, VASP relaxed five defect structures with PBEsol, and then, with r²SCAN, the best at each charge that the defect held. A relaxation stops, often at its first step in the second functional, once it is predicted to gain under 4 meV more in the first or 8 meV in the second, and that gain is counted. One that runs out of steps may have up to 50 meV left. The size correction (after Kumagai and Oba) uses a static permittivity of 9.9 to 16.1 by axis.", "In our tests on nine oxides of Zn, Cd or main-group metals, DD-RSH-CAM's gap was always wider than the measured one, by 0.7 eV on average. So this gap may be too wide, and levels may lie nearer one edge or both than is given.", "The remaining notes are on the crystal's structure and ground state.", "The gap in r²SCAN is typically 20 to 30% too narrow, by our tests."], "caution": "Some of these results are doubtful; see the notes after them.", "values": {"host_band_gap_eV": 6.81, "stable_charges": [2, 1, 0], "further_charges_may_be_stable": true, "transition_levels": [{"charges": "+2/+1", "above_valence_band_eV": 3.72, "below_conduction_band_eV": 3.08}, {"charges": "+1/0", "above_valence_band_eV": 5.26, "below_conduction_band_eV": 1.55}]}, "structure": {"cell": {"a": 3.482, "c": 19.517}, "sites": [["Rb", "3a", 0, 0, 0], ["Y", "3b", 0, 0, 0.5], ["O", "6c", 0, 0, 0.2253]], "relaxed_in": "r²SCAN", "starting_structure": "a calculated one from the Materials Project"}, "ground_state": {"method": "r²SCAN", "program": "our DFT code", "energy_above_hull_meV_per_atom": 0, "magnetic_order": "none"}, "notes_on_the_results": {"notes": ["VASP then ran DD-RSH-CAM on three of the defect's structures and on the perfect cell, with the atoms held. Those are the states that were stable in r²SCAN or might become so, and the hybrid hasn't tested any other charge. The valence-band top is the perfect cell's highest level, moved by r²SCAN's step from its k-point to the true top, and the gap of 6.8 eV is DD-RSH-CAM's by our DFT code. DD-RSH-CAM's share of exact exchange falls from 100% at short range to 29% at long range, which is the inverse of the crystal's electronic permittivity, and is half way between at 0.3 Å.", "As the Fermi level rises through the gap, the defect's charge goes from +2 to +1, then 0. (+2/+1) lies 3.72 eV above the valence-band top and 3.08 eV below the conduction-band bottom. (+1/0) lies 5.26 eV above the valence-band top and 1.55 eV below the conduction-band bottom. No negative state was found to be stable in the gap.", "Counting from the valence-band top, the study from r²SCAN's energies, in HSE06's gap of 5.2 eV, has (+2/+1) at 2.65 eV; (+1/0) at 4.23 eV. That puts (+2/+1) 2.51 eV and (+1/0) 0.93 eV below HSE06's conduction-band bottom.", "At a charge of +2, its 3 nearest Y (at first 2.31 Å away) move about 0.25 Å outwards. At a charge of +1, with one unpaired electron and 82% of the atoms' spin on three Y and three Rb, its 3 nearest Y (at first 2.31 Å away) move about 0.1 Å outwards. At a charge of 0, its 3 nearest Y (at first 2.31 Å away) move about 0.05 Å outwards.", "No run was made at a negative charge, since the search stops where PBEsol shows no level of the defect's own for more electrons, so such a state isn't ruled out.", "Another form of this crystal is 2 meV per atom lower, so this one may be unstable to a distortion that this supercell can't hold."]}, "run_times": {"this_property": ["Our DFT code, r²SCAN DFPT permittivity and Born charges with their ground state (4 atoms, 196 k-points, further k-points of its own for the field's response): 5 s on 4 vCPUs (Intel Xeon 6975P-C).", "Our DFT code, RPA@r²SCAN dielectric matrix at one q-point with its ground state (4 atoms, 16 k-points, 613 empty bands, 150 eV screening cutoff): 8 s on 4 vCPUs (Intel Xeon).", "Our DFT code, DD-RSH-CAM single point (4 atoms, 81 k-points): 11 s on 16 vCPUs (Intel Xeon).", "Our DFT code, DD-RSH-CAM's screened stand-in single point with band energies (4 atoms, 81 k-points, bands at 2 k-points): 17 s on 16 vCPUs (Intel Xeon).", "Our DFT code, r²SCAN single point (4 atoms, 196 k-points): 5 s on 4 vCPUs (AMD EPYC).", "Our DFT code, HSE06 single point with band energies (4 atoms, 81 k-points, bands at 2 k-points): 13 s on 16 vCPUs (AMD EPYC).", "Our DFT code, r²SCAN single point with band energies (4 atoms, 432 k-points, bands at 4 k-points): 6 s on 4 vCPUs (AMD EPYC).", "Our DFT code, r²SCAN DFPT Γ-point phonons, permittivity and Born charges with their ground state (4 atoms, 196 k-points, further k-points of its own for the field's response): 11 s on 4 vCPUs (AMD EPYC 9R45).", "pydefect, finite-size charge corrections, 7 runs: 2 s each on 4 vCPUs, summing to 14 s.", "Its runs, timed or not, include those on the perfect crystal, and the semilocal search for the defect's structures."]}}